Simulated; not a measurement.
{"formula": "NbIr5", "space_group": "Cmmm", "property": "orbital make-up of the electronic states", "method": {"name": "r²SCAN, with Löwdin's projections of the states", "program": "our DFT code", "known_error": "In our tests on 61 crystals, our DFT code and VASP agreed within 0.05 eV on a centre and 1 point on a share nine times in ten, but another choice of orbitals often changes a share by 10 to 60% of itself, and typically moves a centre by 0.1 eV, or by 0.3 for an early metal's d and 0.7 for a metal's p."}, "notes": ["Our DFT code projects the states on free atoms' orbitals, made orthogonal by Löwdin's method, and our own script averages over energy, so counts and shares are approximate.", "A shell's centre is the mean energy of the middle 80% of its filled states, over all its element's atoms, and its marks are the means around their 10% and 90% points. Its count includes its share of the bonds, so a formally empty shell has one too.", "Energies are from the Fermi level, and states are counted down to −12 eV, or −17 for Nb 4d. A shell may have gaps between its marks, so its centre is a mean and needn't be a level. Weight in a distant band can pull a mark far out, and the centre too.", "Densities of states are of both spins, and are converged to about 5%, except beside narrow peaks and in dips. Those at the Fermi level are averaged over about 0.1 eV, so beside a steep edge they take in its tail.", "The rest of the states lies in shells that aren't named, such as most elements' outer s, or in no orbital, as between the atoms. Most metals' empty p shells aren't projected on, so their neighbours' counts and shares take in part of that weight.", "These states are calculated without spin–orbit coupling, which would split Ir 5d."], "structure": {"cell": {"a": 3.884, "b": 11.642, "c": 3.89}, "sites": [["Nb", "2a", 0, 0, 0], ["Ir", "2c", 0.5, 0, 0.5], ["Ir", "4i", 0, 0.3377, 0], ["Ir", "4j", 0, 0.1686, 0.5]], "relaxed_in": "r²SCAN", "starting_structure": "a calculated one from the Alexandria database"}, "values": {"filled_shells": {"Nb 4d": {"electrons_per_atom": 4.1, "centre_eV": -3.7, "lower_mark_eV": -6.7, "upper_mark_eV": -1.0}, "Ir 5d": {"electrons_per_atom": 7.9, "centre_eV": -3.59, "lower_mark_eV": -6.3, "upper_mark_eV": -0.9}}, "states_at_the_fermi_level_per_eV_per_atom": 0.57, "mean_states_per_eV_per_atom_in_ranges_from_the_fermi_level": {"−1.5 to 0 eV": 0.92, "−0.3 to 0 eV": 0.6, "0 to 0.3 eV": 0.55, "0 to 1.5 eV": 0.7}, "shares_at_the_fermi_level_percent": {"Ir 5d": 86, "Nb 4d": 6, "the rest": 8}, "states_at_the_fermi_level_per_eV_per_atom_of_its_element": {"Nb 4d": 0.21, "Ir 5d": 0.58}}, "ground_state": {"method": "r²SCAN", "program": "our DFT code", "energy_above_hull_meV_per_atom": 40, "magnetic_order": "none"}, "notes_on_the_results": {"notes": ["Within 1.5 eV of the Fermi level the density of states, per eV and atom and averaged over about 0.1 eV, is highest (1.27) at the lower end of that range. Within 1.5 eV of the Fermi level it is lowest (0.53) at +0.55 eV."]}, "run_times": {"this_property": ["Our DFT code, r²SCAN single point with density of states (6 atoms, 900 k-points, 5,508-point k-mesh for the density of states): 16 s on 16 vCPUs (AMD EPYC)."]}}